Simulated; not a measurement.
{"formula": "Ba2TaN3", "space_group": "Cmcm", "property": "electric field gradients and quadrupole couplings", "method": {"name": "r²SCAN", "program": "dft", "known_error": "In our tests on 74 crystals, 83 quadrupole couplings of various elements lay typically 10% from the measured ones, and within 25% four times in five, though small ones can be far off."}, "notes": ["The gradients are for atoms at rest. Vzz is the tensor's principal value of largest size. A coupling is the size of eQVzz/h, for the isotope's tabulated quadrupole moment Q (Stone, IAEA, INDC(NDS)-0833, 2021). A site's number counts its element's sites in the structure's order.", "Spin–orbit coupling is left out, which can move the gradients at and beside Ta. In our tests it moved some heavy elements' by next to nothing, and Bi's in Bi₂Se₃ by over half.", "The remaining notes are on the crystal's structure and ground state.", "One of its competing phases is an azide, and r²SCAN makes azides too stable beside N₂. So an azide can seem stable though the real one would release energy by giving off N₂.", "The gap in r²SCAN is typically 20 to 30% too narrow, by our tests."], "structure": {"cell": {"a": 12.112, "b": 6.783, "c": 6.166}, "sites": [["Ba", "8g", 0.154, 0.2842, 0.25], ["Ta", "4c", 0, 0.8219, 0.25], ["N", "4a", 0, 0, 0], ["N", "8g", 0.1348, 0.672, 0.25]], "relaxed_in": "r²SCAN", "starting_structure": "a guess, made by putting other elements into another crystal's structure, and relaxing or resizing it with learned potentials"}, "values": {"sites": {"Ba": {"Vzz_1e21_V_per_m2": -7.28, "asymmetry": 0.79, "isotope": "137Ba", "quadrupole_coupling_size_MHz": 41.6, "highest_NQR_line_MHz": 22.8}, "Ta": {"Vzz_1e21_V_per_m2": -16.4, "asymmetry": 0.64, "isotope": "181Ta", "quadrupole_coupling_size_MHz": 1255, "highest_NQR_line_MHz": 257}, "N1": {"Vzz_1e21_V_per_m2": 2.62, "asymmetry": 0.71, "Vzz_axis": "at 82° to its shortest bond (to Ta)", "isotope": "14N", "quadrupole_coupling_size_MHz": 1.29, "highest_NQR_line_MHz": 1.2}, "N2": {"Vzz_1e21_V_per_m2": -2.97, "asymmetry": 0.67, "Vzz_axis": "towards a neighbouring Ta", "isotope": "14N", "quadrupole_coupling_size_MHz": 1.47, "highest_NQR_line_MHz": 1.35}}}, "ground_state": {"method": "r²SCAN", "program": "dft", "energy_above_hull_meV_per_atom": 35, "magnetic_order": "none"}, "notes_on_the_results": {"notes": ["By Löwdin's projections, N1's p orbital along the axis of Vzz holds 1.37 electrons, and the two across it 1.43 each on average; N2's p orbital along the axis of Vzz holds 1.43 electrons, and the two across it 1.38 each on average. These counts move charge from anions to cations, so they compare only between sites with like neighbours, and to about 0.03 electron. In our tests an imbalance of under 0.2 electron followed the gradient poorly.", "The remaining notes are on the crystal's structure and ground state.", "The crystal lies 35 meV per atom above another structure of this formula, one from the Materials Project in space group C2/c."]}, "run_times": {"this_property": ["r²SCAN single point with electric field gradients (12 atoms, 144 k-points): 15 s on 4 vCPUs (AMD EPYC).", "r²SCAN single point (12 atoms, 144 k-points): 16 s on 4 vCPUs (AMD EPYC).", "Together these used 2.1 vCPU-minutes."]}}